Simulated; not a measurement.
{"formula": "InGa2Te3", "space_group": "C2/m", "property": "self-trapping of a carrier as a small polaron", "of": {"carrier": "hole"}, "method": {"name": "r²SCAN+rVV10 supercell at one k-point, searched from several distortions in PBEsol, with the carrier's self-interaction avoided by taking its energy from an orbital of the distorted, neutral cell and its forces from a run with a twentieth of it, and corrected for the cell's size", "program": "VASP 6.6.1, with our DFT code for the permittivities, and pydefect 0.10.1 for the correction", "known_error": "In 34 cases in oxides and halides, of which only three were free holes, it agreed with measurement on whether a carrier traps itself."}, "notes": ["Only a few of the crystal's bonds and sites were distorted, so a trap elsewhere isn't ruled out.", "The values leave out spin–orbit coupling.", "The remaining notes are on the crystal's structure and ground state.", "The gap in r²SCAN+rVV10 is typically 20 to 30% too narrow, by our tests."], "structure": {"cell": {"a": 17.896, "b": 4.152, "c": 10.808, "beta": 105.94}, "sites": [["In", "4i", 0.1398, 0, 0.4216], ["Ga", "4i", 0.243, 0, 0.2928], ["Ga", "4i", 0.4387, 0, 0.9159], ["Te", "4i", 0.1509, 0, 0.0534], ["Te", "4i", 0.1604, 0, 0.6903], ["Te", "4i", 0.4665, 0, 0.6842]], "relaxed_in": "r²SCAN+rVV10", "starting_structure": "a calculated one, made by putting other elements into a structure from the Materials Project or the Crystallography Open Database and relaxing it with the learned potential PET-OMat"}, "values": {"trapping_energy_eV": 0.0}, "ground_state": {"method": "r²SCAN+rVV10", "program": "our DFT code", "energy_above_hull_meV_per_atom": 18, "magnetic_order": "none"}, "notes_on_the_results": {"notes": ["The supercell has 48 atoms, and its images lie 10.9 Å apart. In that cell, at one mean-value k-point, away from Γ, VASP relaxed six starting distortions with PBEsol, in which none bound the hole, and then the likeliest of them with r²SCAN+rVV10. In r²SCAN+rVV10, at that k-point, the undistorted cell's highest filled orbital is 66% on Te, 22% on Ga and 12% on In, counting only what lies within spheres about the atoms.", "No self-trapped hole was found. Held on and around one Ga (one with 1 Ga and 3 Te neighbours), it costs 0.59 eV more than a free hole at the valence-band top, and is on the verge of spreading out. So the trapping energy is given as 0. A large polaron, wider than the cell, isn't ruled out.", "A starting distortion around a single atom was calculated for In and Te, and for no other element. A lower state may have been missed, since the starting structures covered none of the two sites of Ga and two of the three sites of Te."]}, "run_times": {"this_property": ["Our DFT code, r²SCAN single point, 2 runs (12 atoms): 10 s (24 k-points) and 35 s (120 k-points) on 4 vCPUs (Intel Xeon).", "Our DFT code, r²SCAN single point with band energies, 4 runs (12 atoms, 24 k-points): from 15 s (bands at 12 k-points) to 30 s (bands at 41 k-points) on 4 vCPUs (Intel Xeon), summing to 86 s.", "Our DFT code, r²SCAN DFPT Γ-point phonons, permittivity and Born charges with their ground state (12 atoms, 60 k-points, further k-points of its own for the field's response): 2.4 min on 16 vCPUs (AMD EPYC).", "pydefect, finite-size charge corrections: 2 s on 4 vCPUs (Intel Xeon)."]}}